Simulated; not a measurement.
{"material": "amorphous SiO₂/largely crystalline HfO₂ with an oxide layer of 75% Gd and 25% Ra", "family": "dipole layers between amorphous silica and largely crystalline hafnia", "design": {"dopant": "Gd", "codopant": "Ra", "share": 25}, "added_cations_1e14_per_cm2": {"Gd": 5.44, "Ra": 1.81}, "method": "Learned potentials made this structure. NEP89 quenched the two films, and PET-MAD relaxed them, and then, with every mass set to 25 u, melted the middle of the stack at 5000 K, held it at 3200 K for 4.5 ps, cooled it to 1400 K in 9 ps and then to 100 K, and relaxed it. r²SCAN in VASP at 420 eV (PAW, Γ point, dipole correction) then relaxed it for up to 12 steps, towards 0.12 eV/Å. Atoms tagged 0 stayed where the potentials put them, and those tagged 2 moved as one body. A threshold shift is the vacuum step of a blank, which is the same stack with a layer of HfO₂, less this stack's. The learned potential is poor for open 4f shells, so it melted Y in place of Gd, and only the DFT relaxation tells the two apart. There Gd is trivalent, with its 4f electrons held in the core, so their levels are left out of the gap. Our DFT code has no PAW file of Eu, Gd or Yb with 4f in the core, so VASP calculated these cells. The undoped ones are our DFT code's.", "check_against_measurements": "This method missed its check: for six elements, differences between mean shifts were 0.32 V off, where 0.25 was allowed and predicting no change gives 0.44. That supports a large change's direction, and not its size. The other quantities are unchecked. Measured with Gd alone, in other stacks: about −0.35 V from a cap of unknown dose, though +0.11 V without the gate's silicon overlayer (Caraveo-Frescas et al., Applied Physics Letters, 2012). No measured shift was compared for Ra.", "limits": "There is no silicon channel, gate metal or fixed charge, and the layer was put at the interface by hand. The potentials have no explicit long-range electrostatics. PET-MAD's energies favour large dipoles more than r²SCAN's do, so it probably exaggerates differences between layers. The slab's free faces can set its gap. The melt's height is fixed by an assumed volume for each oxide, which the added thickness mostly repeats.", "note": "This is one small glass. Its step scatters from glass to glass by 0.6 to 1.2 V, depending on the layer, so only the mean of many is a prediction. A state's shares are of its weight inside VASP's PAW spheres, and another division would give other shares.", "zero_of_the_shifts": "The blank only adds HfO₂ to HfO₂, which should shift nothing, yet its vacuum step lies 0.26 ± 0.05 V from that of the stack with no layer, for an unknown cause. So the zero of these shifts is unsure by about that much, and those from the blank were mostly more negative than the measured ones.", "threshold_shift_of_all_cells_V": {"mean": -0.665, "standard_error": 0.073, "cells": 128, "mean_from_the_stack_with_no_layer": -0.4}, "r2SCAN": {"vacuum_step_hafnia_less_silica_eV": 0.178, "slab_gap_eV": 3.292, "highest_filled_state_shares": {"O": 0.88, "Si": 0.0, "Hf": 0.01, "Ra": 0.03, "Gd": 0.08}, "lowest_empty_state_shares": {"O": 0.59, "Si": 0.3, "Hf": 0.01, "Ra": 0.02, "Gd": 0.09}, "threshold_shift_V": -1.679, "largest_force_left_eV_per_angstrom": 0.231, "dopants": {"Gd": {"effective_coordination_number": 4.88, "oxygen_bond_angstrom": 2.263, "share_of_its_oxygens_on_Si": 0.55, "share_of_its_oxygens_on_Hf": 0.41}, "Ra": {"effective_coordination_number": 5.56, "oxygen_bond_angstrom": 2.799, "share_of_its_oxygens_on_Si": 0.36, "share_of_its_oxygens_on_Hf": 0.55}}, "Si_O_Si_bridges": 41, "oxygens_on_one_Si": 13, "O_O_bonds": 0}, "structure_from_the_learned_potentials": {"cell_angstrom": [10.5, 10.5, 29.0], "elements": "O Si O O O O Si O O O Si O O O Si O O Si O Si O Si O O O Si O Si Si O Si Si O O O O Si O O O O O Si O O O O O Si Si Si Si O O O O O O O O Si O O Si Si Si O O Si O Si O O Hf O Hf Hf Hf Hf O Hf O Hf Hf O O Hf O Hf O Hf O Hf O O Hf O O O Hf O Hf O O O O O O O O O O Hf O O O O O O O O O O O Hf Hf Hf O Hf O O Hf O O O O Hf O Hf O Hf O O O Ra O O Gd O Gd O Gd O Gd O Gd Ra Gd O O O O O", "tags": "0101000010011010010001010111010000100011110111101101010110111110100100111122112212211212121122221111122122211221212221111222122111121211122221211111111111111111111", "positions_angstrom": [[2.121, 7.28, 5.01], [6.918, 8.64, 9.599], [10.264, 1.556, 7.745], [8.077, 0.349, 16.485], [2.691, 8.242, 7.5], [8.355, 8.876, 6.565], [4.831, 10.38, 5.894], [0.05, 10.174, 5.785], [7.699, 1.301, 11.643], [6.27, 8.581, 8.133], [0.687, 0.964, 6.522], [10.405, 0.609, 13.893], [1.377, 2.605, 9.743], [10.127, 7.461, 5.382], [0.977, 0.026, 12.889], [0.096, 8.623, 7.797], [5.405, 4.219, 6.16], [5.244, 6.224, 9.815], [1.073, 3.748, 7.35], [0.381, 2.865, 8.505], [3.674, 9.359, 5.316], [9.553, 4.247, 10.816], [3.021, 3.514, 5.487], [6.671, 8.85, 15.024], [0.8, 4.905, 5.026], [5.176, 4.108, 16.449], [6.256, 4.127, 15.214], [2.534, 8.3, 13.77], [0.868, 6.426, 5.594], [6.456, 7.187, 10.316], [1.425, 3.586, 5.775], [3.498, 0.993, 8.117], [4.831, 1.484, 5.42], [4.603, 10.494, 7.486], [7.84, 9.064, 12.314], [6.742, 6.724, 6.403], [9.913, 8.779, 6.335], [4.023, 2.496, 7.719], [3.275, 0.861, 9.711], [2.564, 5.458, 11.43], [2.269, 9.942, 13.812], [9.29, 3.235, 12.0], [6.857, 8.356, 6.647], [6.251, 9.855, 10.468], [1.284, 7.481, 14.344], [9.682, 3.695, 9.324], [5.096, 4.999, 10.849], [1.055, 6.288, 7.213], [6.038, 4.664, 13.685], [7.949, 2.497, 12.718], [1.317, 7.613, 8.103], [2.605, 7.008, 10.835], [0.813, 2.128, 5.372], [9.649, 5.756, 11.112], [2.126, 0.716, 7.264], [3.428, 2.965, 11.338], [1.695, 1.147, 11.918], [6.137, 9.443, 5.651], [8.497, 8.67, 9.574], [1.375, 7.339, 9.76], [2.445, 1.847, 10.708], [8.025, 1.988, 14.221], [6.474, 6.181, 13.544], [5.452, 5.758, 6.774], [6.954, 10.384, 11.864], [3.242, 7.932, 5.982], [4.287, 6.706, 6.167], [5.825, 0.018, 13.02], [4.372, 2.923, 6.176], [5.309, 5.519, 8.38], [3.853, 4.456, 11.721], [6.811, 3.661, 12.654], [4.353, 1.872, 19.974], [8.072, 5.86, 18.429], [2.603, 3.312, 21.968], [4.354, 4.726, 22.454], [4.198, 5.68, 18.77], [9.591, 3.072, 19.793], [4.353, 9.974, 22.468], [6.108, 5.838, 22.174], [6.105, 8.221, 19.916], [9.602, 3.309, 21.972], [0.853, 4.724, 22.454], [2.606, 8.326, 19.897], [7.907, 1.905, 20.064], [2.603, 0.586, 22.172], [9.665, 8.332, 19.899], [4.352, 8.6, 23.94], [0.89, 0.397, 18.557], [7.85, 3.351, 23.927], [4.396, 0.331, 18.477], [5.804, 4.025, 17.975], [9.604, 2.058, 23.556], [2.603, 8.56, 21.984], [4.35, 3.354, 23.925], [0.854, 9.972, 22.468], [2.64, 1.606, 18.131], [7.971, 7.182, 19.97], [2.612, 9.625, 18.395], [0.88, 5.72, 18.845], [7.69, 6.61, 16.625], [7.855, 4.724, 22.458], [0.853, 6.158, 23.985], [7.752, 4.426, 20.093], [4.354, 0.915, 23.985], [6.101, 3.314, 21.97], [6.101, 8.562, 21.985], [0.813, 4.425, 20.368], [0.864, 1.925, 19.992], [0.854, 0.914, 23.986], [0.856, 3.353, 23.925], [7.807, 9.681, 20.269], [2.604, 7.305, 23.564], [4.391, 4.385, 20.294], [7.859, 6.158, 23.988], [9.603, 0.581, 22.177], [6.106, 0.587, 22.174], [0.406, 9.348, 11.977], [2.788, 7.952, 12.123], [9.71, 4.486, 18.292], [0.863, 9.692, 20.327], [9.605, 5.836, 22.17], [9.602, 8.558, 21.983], [4.354, 6.159, 23.984], [6.134, 2.938, 19.791], [7.852, 9.972, 22.47], [6.104, 2.062, 23.555], [0.874, 7.152, 20.258], [2.619, 2.944, 19.814], [4.481, 0.245, 16.394], [3.917, 7.145, 9.912], [2.604, 2.063, 23.554], [4.43, 9.67, 20.28], [2.602, 5.838, 22.169], [2.548, 6.876, 18.318], [4.509, 5.633, 16.574], [7.962, 0.438, 18.552], [7.854, 0.913, 23.99], [9.605, 7.304, 23.564], [0.854, 8.6, 23.94], [6.105, 7.307, 23.565], [1.095, 2.899, 15.418], [7.849, 8.598, 23.941], [9.857, 6.984, 18.225], [9.525, 8.484, 15.718], [6.02, 6.607, 18.568], [6.178, 1.423, 18.315], [2.599, 1.347, 15.851], [9.606, 1.72, 18.186], [9.509, 8.015, 11.256], [4.274, 7.15, 20.191], [5.774, 7.606, 16.516], [6.022, 9.254, 18.169], [5.8, 8.172, 13.193], [9.653, 9.625, 18.378], [6.333, 0.507, 15.239], [2.202, 5.093, 15.199], [9.796, 1.726, 15.69], [2.498, 4.387, 18.381], [4.388, 4.529, 13.268], [3.968, 7.927, 14.442], [0.788, 0.287, 16.535], [4.056, 3.067, 16.003]]}, "structure_after_r2SCAN": {"cell_angstrom": [10.5, 10.5, 29.0], "elements": "O Si O O O O Si O O O Si O O O Si O O Si O Si O Si O O O Si O Si Si O Si Si O O O O Si O O O O O Si O O O O O Si Si Si Si O O O O O O O O Si O O Si Si Si O O Si O Si O O Hf O Hf Hf Hf Hf O Hf O Hf Hf O O Hf O Hf O Hf O Hf O O Hf O O O Hf O Hf O O O O O O O O O O Hf O O O O O O O O O O O Hf Hf Hf O Hf O O Hf O O O O Hf O Hf O Hf O O O Ra O O Gd O Gd O Gd O Gd O Gd Ra Gd O O O O O", "tags": "0101000010011010010001010111010000100011110111101101010110111110100100111122112212211212121122221111122122211221212221111222122111121211122221211111111111111111111", "positions_angstrom": [[2.121, 7.28, 5.01], [6.921, 8.609, 9.611], [10.264, 1.556, 7.745], [7.857, -0.047, 16.316], [2.691, 8.242, 7.5], [8.355, 8.876, 6.565], [4.831, 10.38, 5.894], [0.05, 10.174, 5.785], [7.586, 1.262, 11.613], [6.27, 8.581, 8.133], [0.687, 0.964, 6.522], [10.293, 0.475, 13.713], [1.372, 2.54, 9.72], [10.127, 7.461, 5.382], [0.914, -0.024, 12.724], [0.096, 8.623, 7.797], [5.405, 4.219, 6.16], [5.226, 6.216, 9.811], [1.073, 3.748, 7.35], [0.381, 2.865, 8.505], [3.674, 9.359, 5.316], [9.493, 4.22, 10.815], [3.021, 3.514, 5.487], [6.3, 8.629, 14.898], [0.8, 4.905, 5.026], [5.076, 3.613, 16.227], [6.178, 3.988, 15.077], [2.288, 8.098, 13.62], [0.868, 6.426, 5.594], [6.418, 7.172, 10.323], [1.425, 3.586, 5.775], [3.498, 0.993, 8.117], [4.831, 1.484, 5.42], [4.603, 10.494, 7.486], [7.759, 9.046, 12.355], [6.742, 6.724, 6.403], [9.913, 8.779, 6.335], [4.023, 2.496, 7.719], [3.256, 0.79, 9.692], [2.532, 5.402, 11.358], [2.113, 9.75, 13.694], [9.234, 3.165, 11.959], [6.857, 8.356, 6.647], [6.222, 9.81, 10.458], [0.922, 7.298, 13.858], [9.699, 3.7, 9.314], [5.075, 5.002, 10.844], [1.055, 6.288, 7.213], [5.931, 4.582, 13.595], [7.874, 2.455, 12.681], [1.317, 7.613, 8.103], [2.579, 6.947, 10.759], [0.813, 2.128, 5.372], [9.594, 5.719, 11.135], [2.126, 0.716, 7.264], [3.477, 2.929, 11.172], [1.765, 1.2, 11.994], [6.137, 9.443, 5.651], [8.499, 8.577, 9.617], [1.356, 7.276, 9.715], [2.446, 1.794, 10.688], [7.935, 1.941, 14.174], [6.21, 6.141, 13.502], [5.452, 5.758, 6.774], [6.86, 10.346, 11.89], [3.242, 7.932, 5.982], [4.287, 6.706, 6.167], [5.667, -0.031, 12.974], [4.372, 2.923, 6.176], [5.309, 5.519, 8.38], [3.818, 4.402, 11.65], [6.79, 3.67, 12.552], [4.131, 1.278, 19.766], [7.788, 5.304, 18.164], [2.351, 2.657, 21.724], [4.102, 4.071, 22.21], [3.927, 5.098, 18.546], [9.328, 2.496, 19.587], [4.101, 9.318, 22.224], [5.856, 5.183, 21.93], [5.847, 7.607, 19.687], [9.35, 2.654, 21.728], [0.601, 4.069, 22.21], [2.327, 7.708, 19.662], [7.637, 1.308, 19.849], [2.351, -0.069, 21.928], [9.408, 7.721, 19.653], [4.1, 7.945, 23.695], [0.645, -0.175, 18.365], [7.597, 2.696, 23.683], [4.135, -0.262, 18.311], [5.706, 3.505, 17.746], [9.352, 1.403, 23.312], [2.35, 7.905, 21.74], [4.098, 2.699, 23.681], [0.602, 9.317, 22.224], [2.415, 1.033, 17.954], [7.709, 6.584, 19.712], [2.342, 9.048, 18.207], [0.609, 5.113, 18.626], [7.44, 6.219, 16.45], [7.603, 4.069, 22.213], [0.601, 5.503, 23.741], [7.516, 3.824, 19.901], [4.102, 0.26, 23.74], [5.848, 2.659, 21.726], [5.849, 7.906, 21.74], [0.534, 3.81, 20.13], [0.631, 1.328, 19.787], [0.602, 0.259, 23.742], [0.604, 2.698, 23.681], [7.562, 9.063, 20.049], [2.352, 6.65, 23.319], [4.168, 3.778, 20.044], [7.607, 5.503, 23.744], [9.351, -0.074, 21.932], [5.853, -0.068, 21.93], [0.473, 9.452, 11.584], [2.812, 7.916, 12.015], [9.413, 3.891, 18.056], [0.595, 9.062, 20.094], [9.353, 5.181, 21.926], [9.35, 7.903, 21.739], [4.101, 5.504, 23.739], [5.894, 2.36, 19.561], [7.6, 9.317, 22.226], [5.852, 1.407, 23.311], [0.617, 6.528, 20.029], [2.382, 2.342, 19.6], [4.16, -0.399, 16.283], [3.89, 7.114, 9.844], [2.352, 1.408, 23.309], [4.167, 9.043, 20.063], [2.35, 5.183, 21.925], [2.262, 6.282, 18.062], [4.194, 5.011, 16.382], [7.709, -0.13, 18.367], [7.602, 0.258, 23.745], [9.353, 6.649, 23.319], [0.602, 7.944, 23.695], [5.853, 6.652, 23.321], [0.983, 2.595, 15.43], [7.597, 7.943, 23.697], [9.61, 6.391, 18.008], [9.159, 8.171, 15.572], [5.734, 6.044, 18.333], [5.921, 0.86, 18.053], [2.39, 0.888, 15.652], [9.372, 1.148, 18.045], [9.482, 7.99, 11.4], [3.991, 6.545, 19.948], [5.473, 7.165, 16.26], [5.794, 8.711, 17.997], [5.442, 8.118, 13.05], [9.389, 9.067, 18.168], [5.99, 0.348, 15.294], [1.951, 4.88, 14.99], [9.622, 1.457, 15.645], [2.258, 3.798, 18.202], [4.286, 4.373, 13.207], [3.615, 7.578, 14.4], [0.543, -0.165, 16.347], [4.295, 2.313, 15.702]]}, "run_times": ["melt and quench of 2 cells with the learned potential PET-MAD, 64 runs (163 atoms): 2,218 to 5,334 s each on 4 vCPUs (AMD EPYC, Intel Xeon).", "r²SCAN relaxation in VASP, 128 runs (163 atoms): 1,166 to 4,806 s each on 16 vCPUs (AMD EPYC, Intel Xeon).", "HSE06 single point in VASP, 4 runs (163 atoms): 1,309 to 2,585 s each on 16 vCPUs (AMD EPYC, Intel Xeon)."]}